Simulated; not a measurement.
{"formula": "Bi2Se3", "space_group": "R-3m", "property": "the elastic constants, and the bulk, shear and Young's moduli", "method": {"name": "small strains, starting from the crystal as relaxed in PBE+D3", "program": "our DFT code", "run_in": "PBE+D3", "as_run": ["Our DFT code strained the relaxed crystal, in PBE+D3."], "by_quantity": ["bulk modulus: PBE+D3, Hill's mean"], "in_general": "The cell is strained slightly along each independent direction, its atoms are relaxed, and the elastic constants are read from the stresses, in the ground state's own method and magnetic order. The moduli are Hill's means for a dense polycrystal at 0 K. They say how a perfect crystal gives at first, and nothing of when it yields or breaks. Our DFT code, VASP or ABINIT gives the forces and stresses, and our own scripts fit the constants to them. Outside our DFT code they also relax the atoms, and they correct VASP's stress for its cutoff."}, "notes": ["Our DFT code strained the relaxed crystal, in PBE+D3."], "values": {"bulk_modulus_in_GPa": 37, "shear_modulus_in_GPa": 23, "Young's_modulus_in_GPa": 58}, "structure": {"cell": {"a": 4.142, "c": 28.552}, "sites": [["Bi", "6c", 0, 0, 0.4007], ["Se", "3a", 0, 0, 0], ["Se", "6c", 0, 0, 0.2109]], "relaxed_in": "PBE+D3", "starting_structure": "a measured one from the Crystallography Open Database"}, "notes_on_the_results": {"notes": ["Elastic constants in GPa (atoms relaxed under strains of about 1%, x along a and y in the plane of a and b): C₁₁ = 85.7, C₁₂ = 23.3, C₁₃ = 23.5, C₃₃ = 42.8, C₄₄ = 26.8, C₁₄ = −13.8.", "A polycrystal, by Hill's mean: bulk modulus 37.4 GPa, shear modulus 23.4 GPa, Young's modulus 58.1 GPa, Poisson's ratio 0.24."]}, "run_times": {"this_calculation": ["Our DFT code, PBE+D3 relaxation in a fixed cell for the elastic constants, 5 runs (5 atoms, 16×16×16 k-mesh): from 33 s (3 steps) to 4.2 min (5 steps) on 16 vCPUs, summing to 9.1 min.", "Our DFT code, PBE+D3 single point for the elastic constants (5 atoms, 16×16×16 k-mesh): 49 s on 4 vCPUs (Intel Xeon).", "Together these used 2.5 vCPU-hours."]}}